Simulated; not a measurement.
{"formula": "Na2Hg(HF2)F4", "space_group": "Pnnm", "property": "magnetic ground state among collinear orders", "method": {"name": "r²SCAN", "program": "dft", "known_error": "On insulators without a U in our tests, it told rightly whether a magnet has a net moment or is an antiferromagnet in 124 of 135, missed measured ordered moments by 0.4 μB on average, and gave an order to 9 of 22 that really have none. Its competing phases and elements may have used any of our builds. Put on one zero, their energies agreed within 0.13 meV per atom in nine of ten, but about one magnetic run in fifty ended in another state."}, "notes": ["The moments are spins alone, and a site's is that within a sphere whose radius is about 0.4 of its atom's shortest bond.", "A label such as F2 counts that element's sites, in the structure's order.", "The values with spin–orbit coupling rest on a further run, with no atom moved and the spins started along c. All the others leave it out."], "caution": "Some of these results are doubtful; see the notes after them.", "values": {"magnetic_order": "ferromagnetic", "kind_of_order_is_decided_in_this_method": false, "net_moment_μB_per_formula_unit": 1.0, "magnetisation_T": 0.088, "site_moments_μB": {"Hg": 0.34, "F2": 0.17}, "with_spin_orbit": {"sizes_of_spin_moments_μB": {"Hg": 0.33, "F": {"from": 0.0, "to": 0.16}}, "net_spin_moment_μB_per_formula_unit": 0.97}, "without_it_on_the_same_k_points": {"sizes_of_spin_moments_μB": {"Hg": 0.34, "F": {"from": 0.0, "to": 0.17}}, "net_spin_moment_μB_per_formula_unit": 1.0}, "list_of_orders": [{"order": "parallel spins", "energy_meV_per_magnetic_atom": 0}, {"order": "spins opposed in all of the Hg–Hg pairs at 4.48 Å, all at 6.03 Å and half at 6.18 Å", "energy_meV_per_magnetic_atom": 0.3}, {"order": "spins opposed in all of the Hg–Hg pairs at 4.48 Å, none at 6.03 Å and half at 6.18 Å", "energy_meV_per_magnetic_atom": 0.3}, {"order": "spins opposed in none of the Hg–Hg pairs at 4.48 Å, all at 6.03 Å and half at 6.18 Å", "energy_meV_per_magnetic_atom": 0.3}]}, "structure": {"cell": {"a": 4.48, "b": 6.035, "c": 9.816}, "sites": [["Na", "4e", 0, 0, 0.1815], ["Hg", "2c", 0, 0.5, 0], ["H", "2d", 0, 0.5, 0.5], ["F", "4g", 0.2881, 0.106, 0], ["F", "8h", 0.2204, 0.6619, 0.1533]], "relaxed_in": "r²SCAN", "starting_structure": "a calculated one from the Alexandria database"}, "ground_state": {"method": "r²SCAN", "program": "dft", "energy_above_hull_meV_per_atom": 40}, "notes_on_the_results": {"notes": ["By their coarse meshes of k-points, the list's energies can be several meV off.", "The lowest orders that were compared lie within 1 meV per magnetic atom of each other, so in this method the crystal would order only below about 10 K, if at all, unless other pairs of spins couple more strongly.", "The magnetic order is undecided, since the lowest states are too close to rank with confidence. One of them has opposed spins and no net moment, and the values are for another.", "This is the lowest state found from seven collinear starts. The list's distances and energies, per Hg, are from rougher runs with fewer k-points, on the structure relaxed from parallel spins. With the full k-points, and relaxed only where that promised a gain, the best other state lies 0.3 meV per Hg higher. The gap depends on the order: in r²SCAN and on the same k-points, another state, with opposed spins and no net moment, has a gap that is 0.07 eV wider. In the rougher runs, an opposed order at +0.6 meV per Hg has a gap in r²SCAN that is 0.13 eV wider than parallel spins'. The list leaves out further states, from +0.3 up.", "At its size, the gap in r²SCAN is typically 20 to 40% too narrow, by our tests, and can be under half the real one."]}}